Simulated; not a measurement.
{"step": "Ta(NH2)I2* → TaI2* + NH2*", "face": "ε-TaN(10-11)", "about": "Part of a network of reactions for the thermal atomic layer deposition of TaN on itself. The slab was cut from the crystal at rev-vdW-DF2's lattice (a = 5.210, c = 2.913 Å), and is 9.2 Å thick, with its lowest 58% of atoms held and N outermost. In rev-vdW-DF2 it had the lowest surface energy of 12 endings with the film's own formula, of 4 low-index faces that aren't polar, each in its smallest cell. In rev-vdW-DF2's tests of this slab with Cl, CO and an adatom, a finer k-mesh than the energies' moved an energy of adsorption by up to 0.02 eV (0.7%), a wider cell (where the site was the same) by 0.006 eV (0.3%), and more held layers by 0.03 eV (1.1%), where the percentages are of those energies' mean size. Vibrations are taken on a rigid slab, so by the reduced mass the stretch of a bond to one of its N, other than H's, can be a quarter or more too low. The film is taken to be this form of the crystal, though it may grow in another, or be amorphous.", "method": "Plane-wave PAW DFT in our DFT code. rev-vdW-DF2 made the structures and vibrations, from starts that learned potentials proposed, and r²SCAN+rVV10, optB88-vdW and RPBE are single points on those structures. optB88-vdW is close kin to rev-vdW-DF2, so their agreement shows little, and RPBE has no dispersion, so it binds large fragments too weakly. A star marks what is adsorbed. Each fragment is alone in its cell on a clean face, where a film that grows is crowded and rough. Energies are electronic, with no zero-point energy unless they say so. The slab is Ta48N48, with its lowest 56 atoms held, in a cell of 1.12 nm² by 25 Å, with a dipole correction. Its k-mesh is 2×2 shifted for structures and 3×3 shifted for energies, which are extrapolated from a Gaussian smearing of 0.2 eV. Each energy had a search for lower electronic states. rev-vdW-DF2's also tested for a magnet, and the other methods have spin only where it found one. Wavenumbers are with the slab held still, so by the reduced mass the stretch of a bond to one of its atoms is too low, by up to about half where that atom is much the lighter. Reactants and products are each at their lowest found, and apart, from runs that aren't among those timed here. Atoms count as bonded within 1.22 times the sum of their covalent radii plus 0.1 Å, and hollows of different stacking aren't told apart.", "search": "The learned potential PET-MAD began 18 scans and 40 guesses with the bonds half made, and refined the lowest, which it also tried at 24 other places. Another learned potential climbed from 32 copies of the lowest tops. DFT tried 4 of the lowest paths, and a lower one may exist. Moves between sites and conformers are taken to be faster than the step. One calculator jumped between all these structures, which is the likely cause of any warning on its trajectory's energy.", "known_errors": ["Against 15 barriers of small molecules on Ru, Rh, Ir and NiAl, derived from measurements (three are those of functionals that match molecular beams, one of them RPBE), the mean absolute error was 0.41 eV (46% of the mean size) in rev-vdW-DF2, 0.50 (55%) in r²SCAN+rVV10, 0.35 (39%) in optB88-vdW and 0.16 (18%) in RPBE. On average rev-vdW-DF2 put the 7 from the gas 0.56 eV (77%) too low, the 5 splittings on the surface 0.29 eV (31%) too low and the 3 recombinations 0.28 eV (22%) too high. In rev-vdW-DF2, 29 differences between them of over 0.2 eV (0.87 on average) were 58% off, and 86% had the right sign. So rev-vdW-DF2 missed our pass mark (0.2 eV and 25%, with differences under 50% off and 85% right in sign). RPBE met it. Trends between faces are barely tested. No measured case had a halogen, a precursor or a large ligand, or was on Mo or a silicide.", "In all 26 whole reactions that were checked against tabulated enthalpies (of metal halides, carbonyls and RuO₄), all four methods put the way from the gaseous precursor to the film too far uphill, by a mean 1.6 to 1.9 eV a molecule (47% to 57% of the mean size). Their spread doesn't show this error, and how it's shared among the steps is unknown.", "A random 162 steps were searched again on PET-MAD alone, about three times as hard and from another seed. In rev-vdW-DF2 its top was over 0.1 eV lower (about 14% of a typical barrier) in 24, and that much higher in 11. Only 10 of the lower ones were converged saddles that lead to the products, and those were at most 0.5 eV lower.", "As a test of the program alone, VASP made r²SCAN+rVV10 single points on the same structures for 1099 steps of smaller fragments without spin. Its barriers differed from our DFT code's by a mean 0.004 eV (0.6% of their mean size), and by at most 0.03."], "outcome": "The top is a saddle that was converged on DFT's forces, with a negative curvature along its mode. DFT relaxations from its two sides gave the structures before and after it. Those could stop at 0.05 eV/Å, so either may be a shelf and no true minimum.", "top_above_the_reactants_eV": {"rev-vdW-DF2": 0.65, "r²SCAN+rVV10": 0.7, "optB88-vdW": 0.73, "RPBE": 0.76, "range": "0.11 eV, 15% of their mean size (0.08 eV without RPBE)"}, "reaction_energy_eV": {"rev-vdW-DF2": -0.45, "r²SCAN+rVV10": -0.42, "optB88-vdW": -0.33, "RPBE": -0.17, "range": "0.28 eV, 82% of their mean size (0.12 eV without RPBE)", "signs": "agree"}, "rates": {"about": "By transition-state theory, at kT/h over the highest in free energy of the top and the two sides, with no tunnelling, diffusion or count of equivalent paths. Where two fragments meet, a constant is per site, and is to be multiplied by both coverages. The adsorbate's atoms vibrate harmonically on a rigid slab, with imaginary modes and those under 50 cm⁻¹ raised to that, which understates the entropy of what is loosely bound.", "°C": [200, 300, 400], "forward": {"rev-vdW-DF2_zero_point_change_to_the_top_eV": -0.04, "rev-vdW-DF2_prefactor_over_the_top_at_300_°C_per_s": "4.8e+12", "log10_rate_constant_per_s": {"rev-vdW-DF2": [6.2, 7.4, 8.2], "r²SCAN+rVV10": [5.6, 6.9, 7.8], "optB88-vdW": [5.3, 6.6, 7.6], "RPBE": [5.0, 6.4, 7.4], "range": [1.2, 1.0, 0.8], "range_without_RPBE": [0.9, 0.8, 0.6]}}, "backward": {"rev-vdW-DF2_zero_point_change_to_the_top_eV": -0.05, "rev-vdW-DF2_prefactor_over_the_top_at_300_°C_per_s": "8.3e+12", "log10_rate_constant_per_s": {"rev-vdW-DF2": [1.7, 3.7, 5.1], "r²SCAN+rVV10": [1.4, 3.5, 4.9], "optB88-vdW": [2.0, 4.0, 5.3], "RPBE": [3.5, 5.2, 6.4], "range": [2.1, 1.7, 1.5], "range_without_RPBE": [0.6, 0.5, 0.4]}}}, "in_rev-vdW-DF2": {"apart": {"Ta(NH2)I2*": "Ta to 1 N and 4 Ta; I to 1 Ta; N to 1 Ta", "TaI2*": "Ta to 2 N and 4 Ta; I to 1 Ta; I to 2 Ta", "NH2*": "N to 2 Ta"}, "along_the_path": {"before": {"eV_against_the_top_on_the_structures_mesh": -0.57, "parting_Ta1–N4_Å": 2.44, "bonded": "Ta to 2 N and 4 Ta; I to 3 Ta; N to 2 Ta"}, "top": {"eV_against_the_top_on_the_structures_mesh": 0.0, "parting_Ta1–N4_Å": 3.42, "bonded": "Ta to 2 N and 4 Ta; I to 3 Ta; N to 1 Ta"}, "after": {"eV_against_the_top_on_the_structures_mesh": -0.99, "parting_Ta1–N4_Å": 4.22, "bonded": "Ta to 2 N and 4 Ta; I to 3 Ta; N to 2 Ta"}}, "at_the_top": {"bonds_to_the_slab_Å": {"Ta1–N(s)": [2.01, 2.06], "Ta1–Ta(s)": [2.8, 2.93, 3.03, 3.52], "I2–Ta(s)": [3.0, 3.14, 3.38], "N4–Ta(s)": [2.04]}, "own_bonds_Å": {"Ta1–I2": 2.78, "Ta1–I3": 2.71, "N4–H5": 1.03, "N4–H6": 1.02}, "bader_charge_e": -0.11, "bader_charges_e": {"Ta1": 1.38, "I2": -0.45, "I3": -0.52, "N4": -1.26, "H5": 0.38, "H6": 0.35}, "work_function_eV": {"clean": 4.28, "with_it": 4.25}, "d_band_centre_of_the_bonded_atoms_when_clean_eV": 0.94, "largest_move_of_a_slab_atom_Å": 0.24, "wavenumbers_cm-1": "141i 14 39 47 68 90 113 156 165 178 205 450 542 553 625 1483 3301 3409", "structure_Å": "Ta1 0.00 0.00 1.03; I2 1.99 -1.84 1.63; I3 0.11 1.48 3.29; N4 -2.94 1.74 1.20; H5 -2.30 1.96 1.98; H6 -3.51 0.94 1.47; Ta(s) -1.79 0.27 -1.28; Ta(s) 0.15 2.95 -0.88; Ta(s) 0.15 -2.38 -0.85; N(s) 0.24 0.90 -0.82; Ta(s) 2.33 0.23 -0.50; N(s) -1.35 -1.27 0.23; Ta(s) 3.65 -2.39 -1.26; Ta(s) -3.04 2.92 -0.45"}}, "run_times": ["a search for a fragment's poses with the learned potential PET-MAD (102 atoms): 598 s on 16 vCPUs (AMD EPYC).", "a search for a step's saddles with the learned potential PET-MAD (102 atoms): 1,649 s on 16 vCPUs (Intel Xeon).", "rev-vdW-DF2 search for a saddle and its ends in our DFT code, with the learned potential PET-MAD choosing the steps, 2 runs (102 atoms): 1,051 to 2,163 s each on 16 vCPUs (AMD EPYC).", "rev-vdW-DF2 relaxation of a slab in our DFT code (96 atoms): 72 s on 16 vCPUs (AMD EPYC).", "rev-vdW-DF2 single point on a slab in our DFT code, with a search for lower electronic states, 3 runs (96 to 102 atoms): 51 to 1,358 s each on 16 vCPUs (Intel Xeon).", "r²SCAN+rVV10 single point on a slab in our DFT code, with a search for lower electronic states, 2 runs (96 to 102 atoms): 365 to 514 s each on 16 vCPUs (AMD EPYC, Intel Xeon).", "optB88-vdW single point on a slab in our DFT code, with a search for lower electronic states, 2 runs (96 to 102 atoms): 78 to 196 s each on 16 vCPUs (AMD EPYC, Intel Xeon).", "RPBE single point on a slab in our DFT code, with a search for lower electronic states, 2 runs (96 to 102 atoms): 153 to 265 s each on 16 vCPUs (Intel Xeon).", "searches for saddles and their ends with a learned potential, and not DFT (102 atoms): 18 s on one shared H100.", "rev-vdW-DF2 force constants of an adsorbate by finite differences in our DFT code (102 atoms): 2,666 s on 16 vCPUs (Intel Xeon)."]}